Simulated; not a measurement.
{"formula": "Bi6MnTe10", "space_group": "R-3m", "property": "Bader charges", "method": {"name": "r²SCAN+rVV10, with Bader's analysis of the density", "program": "our DFT code", "known_error": "In our tests on over 100 crystals, our DFT code's and VASP's mean charges of an element differed by 0.01 e in the median, and by about 0.3 e at most, in perchlorates, where our DFT code's match a calculation with all the electrons."}, "notes": ["Sites are numbered by element in the order of the structure's list, and are given only where an element's atoms differ by 0.05 e or more.", "A Bader charge is not an oxidation state: in a salt it's usually smaller, and in an alloy it also counts how the atoms share the space.", "Our own script averages the atoms' charges, and gives any maximum of the density on a bond between two like atoms of a non-metal or metalloid to those atoms.", "The values leave out spin–orbit coupling.", "The remaining notes are on the crystal's structure and ground state.", "The ground state's band edges weren't searched for again with spin–orbit coupling, so its gap with that may be too wide. The ground state's two gaps alone don't show whether spin–orbit coupling has inverted the bands.", "Without spin–orbit coupling, the gap in r²SCAN+rVV10 of a compound of Pb, Bi or Po can be far wider than the real one, as it is in PbTe and Bi₂Te₃.", "With spin–orbit coupling a gap in r²SCAN+rVV10 is usually too narrow, unless the bands are inverted, so it needn't be nearer the real one than the gap without.", "r²SCAN+rVV10 can choose the wrong magnetic order, or give one to a crystal that really has none."], "caution": "The crystal's structure or ground state is in some doubt; see the notes after the results.", "values": {"mean_charges_e": {"Bi": 0.77, "Mn": 1.01, "Te": -0.56}, "charges_of_unlike_sites_e": {"Te1": -0.43, "Te2": -0.67, "Te3": -0.43, "Te4": -0.84, "Te5": -0.44}, "mean_basin_volumes_Å3": {"Bi": 27.1, "Mn": 14.9, "Te": 39.6}}, "structure": {"cell": {"a": 4.361, "c": 104.449}, "sites": [["Bi", "6c", 0, 0, 0.2368], ["Bi", "6c", 0, 0, 0.2984], ["Bi", "6c", 0, 0, 0.4692], ["Mn", "3a", 0, 0, 0], ["Te", "6c", 0, 0, 0.0513], ["Te", "6c", 0, 0, 0.1162], ["Te", "6c", 0, 0, 0.181], ["Te", "6c", 0, 0, 0.348], ["Te", "6c", 0, 0, 0.4133]], "relaxed_in": "r²SCAN+rVV10", "starting_structure": "a guess, made by putting other elements into another crystal's structure, and relaxing or resizing it with learned potentials"}, "ground_state": {"method": "r²SCAN+rVV10", "program": "our DFT code", "energy_above_hull_meV_per_atom": 4, "magnetic_order": "ferromagnetic", "kind_of_order_is_decided_in_this_method": false}, "notes_on_the_results": {"notes": ["The remaining notes are on the crystal's structure and ground state.", "The magnetic order is undecided, since the lowest states are too close to rank with confidence."]}, "run_times": {"this_property": ["Our DFT code, r²SCAN+rVV10 single point with Bader charges (17 atoms, 200 k-points, spin-polarised): 85 s on 16 vCPUs (AMD EPYC)."]}}